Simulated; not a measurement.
{"material": "amorphous Sb₅₃Te₂₇Se₂₀", "family": "selector and phase-change alloys", "design": {"base": "Sb", "second": "Te", "second_percent": 27, "third": "Se", "third_percent": 20, "fourth": null, "fourth_percent": 0}, "nominal_atomic_percent": {"Sb": 53.0, "Se": 20.0, "Te": 27.0}, "method": "One cell of this glass, which learned potentials quenched from the melt and DFT then relaxed. One cell's values scatter about the glass's. The melts were cooled under a load, which was chosen to bring six trial glasses near their measured densities. So fast a quench leaves more disorder than a real glass has, and the composition may really crystallise or unmix. VASP then calculated the cells in r²SCAN+rVV10 at one k-point, without spin. A cell counts as relaxed if no force is over 0.15 eV/Å. A learned potential proposes how the ions follow a strain or a field, and directions in which it slides are pinned. That can leave one cell's modulus a fifth too high. The moduli are Voigt's averages, an upper bound. Neighbours are counted within 0.4 Å of the sum of their covalent radii but not across four-membered rings, and their means are over the atoms. The mean bond length averages each kind of bond's median. The formation energy is from the elements' crystals and molecules, whose runs had their own cutoff and k-meshes, with no correction. The electrons' responses are plain r²SCAN's. The spectrum is of independent electrons on a finer mesh, with the empty bands raised by HSE06's shift. Tauc's line is fitted where α is 100,000 to 400,000 per cm. The index is at 1550 nm, from that spectrum alone. The index leaves out the defects' absorption, below the Tauc gap or under 0.25 eV in r²SCAN. A nearly gapless cell's index can be a fifth from the others'.", "check_against_measurements": {"summary": "Against measurements on chalcogenide films and glasses, this method's mean error, and its root-mean-square error in a change, were: density 3% low and 4% (32 cases, and 1 with no value); Young's modulus 14% low and 20% (32 cases); index 7% high and 11% (18 cases); dielectric constant κ 4% high and 24% (8 cases, and 2 with no value); Tauc gap 22% low and 29% (27 cases). Over amorphous materials of all sorts, they were 1% high and 2% for 50 bond lengths, and 1% high and 13% for 53 coordination numbers. Between like materials the Tauc gap did no better than predicting no change. There were too few cases to judge dielectric constant κ. No formation energy or thermal conductivity was compared.", "properties": {"density": {"bar": "met", "least_change_taken_as_resolved": "10%"}, "Young's modulus": {"bar": "missed, with an error in a change of 20%, against a bar of 13% and 44% for predicting no change", "least_change_taken_as_resolved": "22%"}, "refractive index": {"bar": "missed, with an error in a change of 11%, against a bar of 3.5% and 22% for predicting no change", "least_change_taken_as_resolved": "13%"}, "mean bond length": {"bar": "missed, with an error in a change of 2.7% among films, against a bar of 2% and 22% for predicting no change", "least_change_taken_as_resolved": "4%"}, "mean coordination number": {"bar": "missed, with an error in a change of 13% (15% among films), against a bar of 10% and 69% for predicting no change", "least_change_taken_as_resolved": "17%"}}, "failed": {"Tauc gap, between like materials": "an error in a change of 29%, against a bar of 9% and 24% for predicting no change"}}, "atoms_in_the_cell": {"Sb": 52, "Se": 20, "Te": 27}, "density_g_per_cm3": 5.916, "youngs_modulus_gpa": 27.749, "mean_coordination": 2.768, "mean_bond_length_angstrom": 2.846, "formation_energy_ev_per_atom": -0.038, "refractive_index": 5.228, "tauc_gap_ev": 0.44, "bulk_modulus_gpa": 20.911, "shear_modulus_gpa": 10.85, "hse06_gap_between_levels_at_gamma_ev": 0.541, "failures": ["It gave no response to a field. The electrons didn't reach self-consistency."], "structure_from_the_learned_potential": {"cubic_cell_side_angstrom": 14.576, "positions_angstrom": {"Sb": [[0.895, 9.375, 7.258], [9.861, 14.031, 4.458], [8.037, 2.349, 10.438], [8.364, 9.62, 9.237], [1.815, 3.85, 14.103], [8.349, 8.514, 4.319], [6.195, 13.01, 7.924], [6.578, 9.813, 1.417], [7.424, 2.772, 5.373], [6.426, 6.143, 2.353], [10.887, 5.402, 6.412], [6.467, 13.781, 1.365], [2.999, 4.01, 3.442], [4.384, 0.707, 9.946], [12.152, 0.64, 9.622], [0.763, 12.701, 12.493], [12.282, 1.489, 1.719], [9.161, 4.751, 13.913], [0.7, 3.045, 9.314], [13.88, 0.893, 5.521], [11.047, 9.821, 5.232], [10.25, 12.244, 6.749], [6.682, 11.785, 3.522], [5.456, 11.811, 14.121], [9.149, 13.403, 0.314], [11.41, 4.876, 10.121], [2.695, 8.209, 9.628], [13.79, 5.139, 2.436], [3.499, 13.56, 12.191], [3.686, 11.493, 7.441], [5.785, 2.528, 0.885], [2.279, 0.063, 1.315], [13.913, 7.113, 8.267], [11.43, 8.674, 0.886], [7.788, 6.352, 6.068], [7.721, 10.871, 6.653], [4.478, 8.586, 4.774], [11.557, 10.801, 12.514], [6.656, 6.159, 9.07], [0.206, 11.257, 9.711], [12.978, 6.982, 13.632], [12.541, 7.62, 3.31], [0.474, 9.133, 3.204], [1.824, 7.463, 5.101], [9.867, 6.089, 3.769], [13.895, 2.647, 13.098], [3.577, 6.813, 12.051], [4.531, 4.276, 8.309], [6.497, 6.798, 11.903], [8.936, 12.993, 11.159], [3.492, 0.89, 6.034], [1.349, 10.044, 13.746]], "Se": [[6.099, 2.25, 7.794], [4.555, 1.936, 3.151], [3.858, 9.197, 13.003], [2.746, 11.378, 10.226], [12.196, 3.29, 3.605], [6.916, 4.272, 12.55], [1.144, 2.737, 1.824], [1.879, 6.067, 8.385], [8.729, 4.571, 8.973], [3.774, 3.142, 10.71], [4.593, 4.92, 0.86], [0.259, 1.12, 11.041], [9.742, 1.185, 1.518], [2.097, 3.088, 5.79], [10.518, 11.008, 9.746], [2.353, 0.281, 8.336], [3.443, 1.147, 13.784], [0.044, 14.203, 0.003], [12.858, 2.773, 8.15], [12.299, 4.745, 0.294]], "Te": [[11.001, 8.165, 7.554], [3.008, 11.715, 1.058], [10.646, 2.612, 11.736], [8.044, 3.718, 2.294], [10.302, 6.77, 12.001], [10.079, 2.329, 6.053], [13.034, 10.943, 0.568], [12.773, 13.815, 3.463], [5.147, 5.587, 5.336], [8.14, 7.217, 0.326], [6.453, 11.511, 10.388], [14.2, 4.913, 11.3], [1.539, 13.912, 4.677], [3.89, 11.482, 4.508], [11.686, 13.61, 12.406], [6.99, 14.545, 5.009], [13.729, 5.528, 5.894], [4.22, 8.363, 1.894], [7.335, 0.374, 12.71], [14.474, 8.838, 11.225], [9.684, 11.709, 2.683], [4.967, 8.928, 7.906], [9.268, 0.186, 8.743], [14.009, 10.825, 5.293], [13.33, 13.524, 7.524], [1.104, 6.622, 0.343], [8.81, 10.677, 13.317]]}}, "structure_relaxed_by_dft": {"cubic_cell_side_angstrom": 14.717, "positions_angstrom": {"Sb": [[0.726, 9.47, 7.45], [10.064, 14.044, 4.473], [8.168, 2.297, 10.6], [8.68, 9.646, 9.446], [1.959, 3.774, 14.137], [8.372, 8.193, 4.369], [6.252, 12.88, 8.14], [6.579, 9.947, 1.519], [7.546, 2.809, 5.359], [6.512, 6.364, 2.348], [10.767, 5.389, 6.239], [6.392, 13.868, 1.598], [3.028, 3.982, 3.402], [4.485, 0.776, 9.985], [12.188, 0.554, 9.683], [0.93, 12.903, 12.584], [12.178, 1.478, 1.581], [9.241, 4.96, 13.981], [0.593, 3.053, 9.314], [13.94, 0.921, 5.41], [11.17, 9.897, 5.315], [10.329, 12.249, 6.798], [6.792, 11.896, 3.7], [5.316, 11.879, 14.498], [9.079, 13.632, 0.464], [11.471, 4.842, 10.261], [2.545, 8.172, 9.704], [14.111, 5.152, 2.348], [3.725, 13.787, 12.306], [3.701, 11.48, 7.631], [5.948, 2.721, 0.987], [2.36, 0.08, 1.322], [13.872, 7.13, 8.341], [11.807, 8.781, 0.856], [7.633, 6.025, 6.145], [7.817, 10.76, 6.858], [4.467, 8.772, 4.847], [11.541, 10.808, 12.677], [6.817, 6.144, 9.056], [0.103, 11.548, 9.798], [13.215, 7.008, 13.682], [12.884, 7.666, 3.279], [0.517, 9.427, 3.326], [1.799, 7.761, 5.286], [10.268, 6.223, 3.504], [14.155, 2.635, 13.103], [3.666, 6.974, 12.184], [4.591, 4.272, 8.315], [6.622, 6.999, 11.977], [8.956, 13.131, 11.429], [3.498, 0.917, 6.068], [1.292, 10.241, 13.85]], "Se": [[6.24, 2.315, 7.794], [4.704, 1.987, 3.21], [3.937, 9.374, 13.009], [2.651, 11.504, 10.243], [12.455, 3.248, 3.452], [7.012, 4.481, 12.614], [1.202, 2.666, 1.733], [1.761, 6.055, 8.388], [8.856, 4.537, 9.037], [3.876, 3.208, 10.725], [4.653, 4.967, 0.901], [0.328, 1.12, 11.108], [9.629, 1.157, 1.927], [2.077, 3.083, 5.743], [10.693, 11.221, 10.034], [2.464, 0.238, 8.384], [3.63, 1.136, 13.952], [0.16, 14.392, 14.652], [12.912, 2.739, 8.245], [12.447, 4.867, 0.328]], "Te": [[11.14, 8.341, 7.678], [2.819, 11.747, 1.215], [10.749, 2.614, 11.917], [8.237, 3.989, 2.296], [10.455, 6.857, 12.075], [10.227, 2.503, 6.015], [13.346, 11.106, 0.631], [13.051, 13.997, 3.248], [4.933, 5.744, 5.263], [8.144, 7.436, 0.189], [6.607, 11.459, 10.608], [14.351, 4.922, 11.335], [1.53, 14.061, 4.751], [4.013, 11.746, 4.623], [11.875, 13.601, 12.558], [7.296, 14.611, 5.236], [13.683, 5.443, 6.038], [4.197, 8.485, 1.985], [7.309, 0.414, 12.839], [14.312, 9.2, 11.294], [9.798, 11.814, 2.685], [4.875, 8.885, 8.151], [9.354, 0.203, 8.894], [13.986, 10.963, 5.379], [13.34, 13.697, 7.494], [1.197, 6.517, 0.185], [8.707, 10.927, 13.562]]}}, "run_times": ["melt and quench on a learned NEP in LAMMPS, and an anneal on PET-MAD-S 1.6, 6 runs (99 to 101 atoms): 633 to 1,307 s each on 4 vCPUs (AMD EPYC, Intel Xeon).", "r²SCAN+rVV10 relaxation in VASP, 5 runs (99 to 101 atoms): 959 to 1,701 s each on 16 vCPUs (AMD EPYC, Intel Xeon).", "r²SCAN response to a field in VASP, with no result: 10,571 s on 16 vCPUs (AMD EPYC).", "r²SCAN+rVV10 elastic constants in VASP, 5 runs (99 to 101 atoms): 971 to 2,050 s each on 16 vCPUs (AMD EPYC, Intel Xeon).", "HSE06 levels in VASP, 3 runs (99 to 101 atoms): 219 to 357 s each on 16 vCPUs (AMD EPYC).", "r²SCAN optical spectrum in VASP, 3 runs (99 to 101 atoms): 488 to 1,097 s each on 16 vCPUs (AMD EPYC).", "r²SCAN response to a field in VASP, 2 runs (99 to 101 atoms): 2,502 to 8,243 s each on 16 vCPUs (AMD EPYC, Intel Xeon).", "r²SCAN+rVV10 force constants in VASP, 2 runs (99 to 101 atoms): 658 to 835 s each on 16 vCPUs (Intel Xeon)."]}